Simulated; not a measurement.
{"formula": "Na5Al3F14", "space_group": "P4/mnc", "property": "the cohesive energy", "method": {"name": "diffusion Monte Carlo on cohesion, starting from the crystal as relaxed in r²SCAN", "program": "QMCPACK 4.4.0; Quantum ESPRESSO 7.5", "as_run": ["QMCPACK calculated the energy by diffusion Monte Carlo, with the nodes of LDA's orbitals, for the structure that r²SCAN relaxed, and moved no atom."], "by_quantity": ["cohesive energy: diffusion Monte Carlo"], "in_general": "Fixed-node diffusion Monte Carlo on LDA's orbitals with ccECP pseudopotentials, extrapolated from two supercells and two time steps, without vibrations or spin–orbit coupling. In our tests this set-up missed twelve simple crystals' measurements without zero-point energy (Goldzak et al., 2022) by 0.05 eV per atom on average and 0.12 at most. r²SCAN's average was 0.06. This set-up missed some compounds of Ti or later groups' metals by up to 0.8. Quantum ESPRESSO gives the crystal's orbitals and size corrections, and QMCPACK its energy. The free atoms are QMCPACK's on PySCF's orbitals, or PySCF's alone for H, Li, Be, Na and Mg. Our own scripts extrapolate the energies.", "caveats": ["The error is that of the walks' statistics and of the extrapolation from two supercells to an endless crystal, with an allowance for the fixed nodes and the pseudopotentials. That allowance, 0.06 eV per atom, mostly cancels between two forms of one formula. But a run scatters by about 0.02, or about its statistical error where that is larger, and such scatter doesn't cancel."]}, "notes": ["QMCPACK calculated the energy by diffusion Monte Carlo, with the nodes of LDA's orbitals, for the structure that r²SCAN relaxed, and moved no atom.", "The error is that of the walks' statistics and of the extrapolation from two supercells to an endless crystal, with an allowance for the fixed nodes and the pseudopotentials. That allowance, 0.06 eV per atom, mostly cancels between two forms of one formula. But a run scatters by about 0.02, or about its statistical error where that is larger, and such scatter doesn't cancel. The statistical error is a chosen aim, which longer walks would lower."], "values": {"cohesive_energy_by_diffusion_Monte_Carlo_in_eV_per_atom": 4.87, "correction_by_diffusion_Monte_Carlo_to_the_cohesive_energy_in_eV_per_atom": 0.06}, "structure": {"cell": {"a": 6.952, "c": 10.375}, "sites": [["Na", "2a", 0, 0, 0], ["Na", "8g", 0.2199, 0.7199, 0.25], ["Al", "2b", 0, 0, 0.5], ["Al", "4c", 0, 0.5, 0], ["F", "4e", 0, 0, 0.3272], ["F", "8h", 0.2522, 0.5735, 0], ["F", "16i", 0.0413, 0.3197, 0.1207]], "relaxed_in": "r²SCAN", "starting_structure": "a measured one from the Crystallography Open Database"}, "notes_on_the_results": {"notes": ["Cohesive energy by diffusion Monte Carlo: 4.87 ± 0.07 eV per atom, from free atoms with the same pseudopotentials, without zero-point motion.", "r²SCAN itself gives 4.81 eV per atom, so the correction by diffusion Monte Carlo is 0.06 ± 0.07.", "The walks were in supercells of 44 and 132 atoms at a time step of 0.025 Ha⁻¹, and in the smaller at 0.05 too. Their cohesive energies were first corrected in LDA, by +0.000 and +0.000 eV per atom for their k-points, and by −0.134 and −0.045 for their size, after Kwee, Zhang and Krakauer (2008). The extrapolation to an endless crystal then changes the larger's by +0.022, and that to no time step by −0.082. The walks' statistics alone give an error of 0.026."], "on_the_method": {"uncertainty_of_the_calculation": {"cohesive energy": "0.07 eV per atom"}}}, "run_times": {"this_calculation": ["Quantum ESPRESSO, LDA ground states without and with the KZK finite-size correction (44 atoms, 32 k-points, 480 Ry cutoff): 27 min on 32 vCPUs (AMD EPYC)."]}}